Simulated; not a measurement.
{"formula": "Pr2O2S", "space_group": "P-3m1", "property": "orbital make-up of the electronic states", "method": {"name": "r²SCAN, with Löwdin's projections of the states", "program": "our DFT code", "known_error": "In our tests on 61 crystals, our DFT code and VASP agreed within 0.05 eV on a centre and 1 point on a share nine times in ten, but another choice of orbitals often changes a share by 10 to 60% of itself, and typically moves a centre by 0.1 eV, or by 0.3 for an early metal's d and 0.7 for a metal's p."}, "notes": ["Our DFT code projects the states on free atoms' orbitals, made orthogonal by Löwdin's method, and our own script averages over energy, so counts and shares are approximate.", "A shell's centre is the mean energy of the middle 80% of its filled states, over all its element's atoms, and its marks are the means around their 10% and 90% points. Its count includes its share of the bonds, so a formally empty shell has one too.", "What a shell has below the lowest energy that is counted, as in the 2s bands of N, O and F, is left out, so its count can be short.", "Energies are from the valence-band top, and states are counted down to −12 eV. A shell may have gaps between its marks, so its centre is a mean and needn't be a level. Weight in a distant band can pull a mark far out, and the centre too.", "The shares of the highest filled and the lowest empty state are means over any states that are degenerate with them. Those within 0.3 eV can differ, since a flatter band nearby can outweigh that state.", "The rest of the states lies in shells that aren't named, such as most elements' outer s, or in no orbital, as between the atoms. Most metals' empty p shells aren't projected on, so their neighbours' counts and shares take in part of that weight.", "The d shell of Pr is wide enough to take in part of the neighbours' states, so its weight in the filled states can be too high.", "The remaining notes are on the crystal's structure and ground state.", "Pr is calculated as trivalent, with its 4f electrons held in the core, so their moment and levels are left out. Its PAW file is pslibrary's, regenerated with an added f projector that was set by agreement with VASP.", "Pr's filled 4f level can really lie above the anions' bands, and narrow the gap greatly.", "The gap in r²SCAN is usually too narrow, unless a real 4f level lies inside it."], "values": {"filled_shells": {"Pr 5d": {"electrons_per_atom": 1.4, "centre_eV": -2.39, "lower_mark_eV": -5.2, "upper_mark_eV": -1.0}, "O 2p": {"electrons_per_atom": 4.8, "centre_eV": -2.09, "lower_mark_eV": -3.0, "upper_mark_eV": -0.9}, "S 3p": {"electrons_per_atom": 4.8, "centre_eV": -1.15, "lower_mark_eV": -2.6, "upper_mark_eV": -0.4}}, "shares_within_0.3_eV_of_the_valence_band_top_percent": {"S 3p": 75, "O 2p": 18, "Pr 5d": 5, "the rest": 2}, "shares_within_0.3_eV_of_the_conduction_band_bottom_percent": {"Pr 5d": 85, "O 2p": 10, "S 3p": 1, "the rest": 4}, "shares_of_the_highest_filled_state_percent": {"S 3p": 84, "O 2p": 13, "Pr 5d": 2, "the rest": 2}, "shares_of_the_lowest_empty_state_percent": {"Pr 5d": 89, "O 2p": 7, "the rest": 4}}, "structure": {"cell": {"a": 4.014, "c": 6.896}, "sites": [["Pr", "2d", "1/3", "2/3", 0.2803], ["O", "2d", "1/3", "2/3", 0.629], ["S", "1a", 0, 0, 0]], "relaxed_in": "r²SCAN", "starting_structure": "a calculated one from the Materials Project"}, "ground_state": {"method": "r²SCAN", "program": "our DFT code", "energy_above_hull_meV_per_atom": 0, "magnetic_order_without_4f_moments": "none"}, "run_times": {"this_property": ["Our DFT code, r²SCAN single point with density of states (5 atoms, 196 k-points, 2,048-point k-mesh for the density of states): 13 s on 4 vCPUs (AMD EPYC)."]}}